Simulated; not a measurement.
{"property": "migration barrier, by several methods", "host": "Al2O3", "host_structure": "corundum", "defect": "interstitial C", "charge": -2, "unpaired_electrons": 0, "definition": "The highest point of the lowest path that was found on which the guest can travel without end in at least one direction, counted from the defect's lowest form (a form is a relaxed local minimum), at a fixed charge and spin. As for diffusion in equilibrium, the path needn't pass through that form, though a guest that starts there has to get out of it first. The guest may take a host atom's site while that atom stays beside it (within 3.3 Å for the lowest form, unless the path has a lower one, and about 4.7 Å on the way, or 0.3 Å more in the larger cell). It leaves out the energy to form the defect, and any trapping at others. That path is r²SCAN's, for travel in all three dimensions. A rough first look in r²SCAN tried the charges +4, +2, 0 and −2. This one was taken as the lowest of those over part of the gap. It needn't be the stable one at a given Fermi level.", "in_every_method": "The structures are r²SCAN's, in fixed supercells on the host's r²SCAN lattice, and the other methods' values are at those. A method shares the doubts of those that it builds on. There is no zero-point, thermal or spin–orbit term, and the two functionals have no added dispersion term. The values are for supercells with no spin polarisation, and a state with opposite moments on two parts of the defect can be lower. A charged cell has a uniform background, and no correction, which would nearly cancel in a barrier.", "check_against_measurements": "The only measured barriers of interstitials in oxides were of H, Li and He in TiO₂, SnO₂ and In₂O₃. The methods agreed far better with each other than with those. The search can miss a lower form or path, which no later method would mend, and a measured barrier can include trapping or be along a harder direction.", "methods": [{"method": "r²SCAN", "program": "dft", "how": "Plane-wave PAW DFT, on the host's r²SCAN lattice, with the supercell fixed and all atoms free. Forms were relaxed from many starts and joined by climbing-image elastic bands, in r²SCAN at 420 eV, in 80 sites with one mean-value k-point. The search then went on from its low forms and hops in 270 sites with the Γ point. In all it took 128 relaxations and 90 bands in r²SCAN. r²SCAN's barrier is from single points on the deciding structures, at 520 eV with one mean-value k-point. Those runs were made earlier, and aren't among the times below.", "known_error": "It missed 5 measured barriers in oxides by 0.42 eV on average (at worst 1.16 too low).", "barrier_eV": 2.14}, {"method": "HSE06", "program": "dft", "how": "r²SCAN's value, plus the change from r²SCAN to HSE06 in self-consistent single points, in 80 sites at 520 eV with one mean-value k-point.", "known_error": "It missed 5 measured barriers in oxides by 0.44 eV on average (at worst 1.17 too low).", "barrier_eV": 2.08}, {"method": "RPA+ on r²SCAN's orbitals", "program": "dft", "how": "r²SCAN's value, plus the change from r²SCAN to exact exchange with random-phase correlation and a local short-range correction, evaluated once on r²SCAN's orbitals. That is for the whole cell of 80 sites at 500 eV, without the cores' correlation, at the one k-point (½, ½, 0).", "known_error": "It missed 5 measured barriers in oxides by 0.47 eV on average (at worst 1.16 too low). Another k-point moved its change by up to 0.24 eV in a test with a small gap, and by 0.03 or less in four others.", "barrier_eV": 2.22, "each_run_with_its_scf": ["5.3 minutes on 32 vCPUs, with 14 GiB", "5.3 minutes on 32 vCPUs, with 13 GiB"]}, {"method": "RPA+ on HSE06's orbitals", "program": "dft", "how": "HSE06's value, plus the change from HSE06 to exact exchange with random-phase correlation and a local short-range correction, evaluated once on HSE06's orbitals. That is for the whole cell of 80 sites at 500 eV, without the cores' correlation, at the one k-point (½, ½, 0).", "known_error": "It missed 5 measured barriers in oxides by 0.47 eV on average (at worst 1.16 too low). Other k-points moved its change by up to 0.05 eV in five hops in Si and Ge.", "barrier_eV": 2.21, "each_run_with_its_scf": ["6.5 minutes on 32 vCPUs, with 19 GiB", "7.0 minutes on 32 vCPUs, with 19 GiB"]}, {"method": "CCSD(T) embedded in RPA+", "program": "dft", "how": "The value in RPA+ on HSE06's orbitals, plus the change when coupled cluster with singles, doubles and perturbative triples replaces it for 54 electrons on and around 1 C, 6 O and 6 Al, in the same cell and at the same k-point. It keeps about 8 to 11 virtual natural orbitals for each occupied one, with an MP2 correction for more. The rest of the crystal stays in RPA+.", "known_error": "It missed 5 measured barriers in oxides by 0.46 eV on average (at worst 1.13 too low). A larger region or more virtual orbitals moved it by up to 0.03 eV in five simple closed-shell hops.", "barrier_eV": 2.2, "each_run_with_its_scf_and_rpa": ["21.1 minutes on 32 vCPUs, with 30 GiB", "22.9 minutes on 32 vCPUs, with 30 GiB"]}], "warnings_in_those_runs": {"correlation_precision": "With these settings, the correlated method runs partly below double precision."}, "structures": {"about": "r²SCAN's places in the smaller cell, in Å, of the atoms near the change, at the minimum and then at the saddle, where like atoms are paired by nearness. The saddle needn't lie beside the minimum, so the arrows needn't show a single hop, and an atom's periodic image may be nearer to the guest than the place that is shown. A star marks CCSD(T)'s region.", "unit_cell_ang": [[4.759, 0.0, 0.0], [-2.379, 4.121, 0.0], [0.0, 0.0, 12.995]], "supercell_ang": [[4.759, 8.242, 0.0], [-4.759, 8.242, 0.0], [0.0, -5.495, 8.663]], "atoms": ["C* 0.00 0.00 0.00 → -0.17 0.55 0.05", "O* -1.31 0.10 -0.75 → -0.76 -0.62 -0.56", "Al* -1.75 -0.08 0.93 → -1.74 -0.11 0.91", "Al* 0.74 -1.55 -0.74 → 0.74 -1.50 -0.76", "Al* 0.79 1.27 -1.25 → 0.86 1.34 -1.25", "Al* -1.56 -0.04 -2.57 → -1.65 -0.11 -2.87", "Al* 0.61 1.29 1.36 → 0.63 1.37 1.49", "O* -0.71 -1.64 -2.19 → -0.86 -1.71 -2.43", "O* -0.79 1.63 -2.26 → -0.93 1.44 -2.20", "O* -2.75 1.49 0.23 → -2.73 1.27 0.11", "O* -2.51 -1.69 0.19 → -2.60 -1.68 0.20", "Al* -1.66 2.65 -0.75 → -1.43 2.35 -0.57", "O* -0.05 2.65 0.09 → 0.11 2.85 0.15", "O -0.24 -2.90 0.09 → -0.20 -2.88 0.08", "O -3.35 -0.17 -2.05 → -3.33 -0.21 -2.05", "Al -1.68 -2.85 -1.21 → -1.70 -2.82 -1.25", "O 2.24 1.33 0.09 → 2.30 1.38 0.08", "O -1.00 1.22 2.31 → -0.97 1.28 2.46", "O 1.49 -0.20 -2.19 → 1.41 -0.23 -2.08", "O 1.62 -0.07 2.24 → 1.64 -0.05 2.29", "O -1.00 -1.36 2.32 → -0.94 -1.31 2.23", "O 2.41 -1.58 0.08 → 2.32 -1.57 0.12", "Al -4.07 1.33 -1.17 → -4.06 1.32 -1.24", "Al -1.69 -2.84 1.44 → -1.65 -2.82 1.40", "Al -4.06 -1.45 -0.72 → -4.12 -1.45 -0.73", "Al 3.06 -0.06 0.94 → 3.03 -0.05 0.93"]}, "run_times": ["r²SCAN single point, in the DFT code, 2 runs (81 atoms): 7 s each on 16 vCPUs (AMD EPYC).", "HSE06 single point, in the DFT code, 2 runs (81 atoms): 22 to 23 s each on 16 vCPUs (AMD EPYC).", "RPA+ single point on r²SCAN's orbitals, in the DFT code, 2 runs (81 atoms): 318 to 320 s each on 32 vCPUs (AMD EPYC).", "RPA+ single point on HSE06's orbitals, in the DFT code, 2 runs (81 atoms): 392 to 421 s each on 32 vCPUs (AMD EPYC).", "CCSD(T) within RPA+ single point on HSE06's orbitals, in the DFT code, 2 runs (81 atoms): 1,269 to 1,374 s each on 32 vCPUs (AMD EPYC)."]}